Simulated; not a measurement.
{"formula": "CeWO4Cl", "space_group": "Pc", "property": "a calculation that gave no result", "of": "relaxed structure and ground state", "method": {"name": "vdW-DF3-opt2", "program": "VASP 6.6.1", "in_general": "The crystal is relaxed with density functional theory in VASP, a plane-wave PAW code, using vdW-DF3-opt2, a nonlocal van der Waals functional, with spin. DFT starts from a learned potential's guess (PET-MAD or PET-OMat) where that lies near the starting structure, and from the starting structure too where the guess goes far. A few collinear magnetic orders are tried wherever a moment survives, and the relaxation keeps the starting symmetry unless such an order lowers it. All this is at 0 K, for perfectly ordered crystals, without zero-point energy, spin–orbit coupling or a Hubbard U. VASP gives the energies, forces and stresses, and our own optimiser moves the atoms and the cell, with the stress corrected for the finite cutoff."}, "notes": ["Its times may leave out other runs that it had begun."], "structure": {"relaxed_in": null, "starting_structure": "a measured one from the Crystallography Open Database", "before_relaxation": {"space_group": "Pc", "cell": {"a": 19.606, "b": 5.895, "c": 7.801, "beta": 101.47}, "sites": [["Ce", "2a", 0, 0.0523, 0], ["Ce", "2a", 0.2076, 0.447, 0.8499], ["Ce", "2a", 0.5, 0.0542, 0.7458], ["Ce", "2a", 0.7077, 0.4475, 0.1028], ["W", "2a", 0.2817, 0.0029, 0.1087], ["W", "2a", 0.4254, 0.4984, 0.9294], ["W", "2a", 0.7819, 0.0014, 0.9141], ["W", "2a", 0.9262, 0.497, 0.7389], ["O", "2a", 0.2398, 0.276, 0.586], ["O", "2a", 0.2408, 0.2702, 0.1498], ["O", "2a", 0.2746, 0.0764, 0.8788], ["O", "2a", 0.335, 0.494, 0.9282], ["O", "2a", 0.3714, 0.008, 0.673], ["O", "2a", 0.4269, 0.4361, 0.705], ["O", "2a", 0.47, 0.243, 0.0193], ["O", "2a", 0.4741, 0.2338, 0.4542], ["O", "2a", 0.7403, 0.2711, 0.8424], ["O", "2a", 0.7413, 0.2776, 0.3952], ["O", "2a", 0.7705, 0.0649, 0.1379], ["O", "2a", 0.834, 0.487, 0.669], ["O", "2a", 0.8715, 0.028, 0.4291], ["O", "2a", 0.9343, 0.4565, 0.9679], ["O", "2a", 0.9731, 0.239, 0.2623], ["O", "2a", 0.9741, 0.2463, 0.7056], ["Cl", "2a", 0.0917, 0.4903, 0.0445], ["Cl", "2a", 0.1145, 0.0108, 0.8077], ["Cl", "2a", 0.5919, 0.4882, 0.7957], ["Cl", "2a", 0.615, 0.0153, 0.0579]]}}, "notes_on_the_results": {"notes": ["It was stopped before it finished."]}, "run_times": {"this_calculation": ["The learned potential PET-MAD, first guess at the structure, which DFT may not use (56 atoms): 25 s on 4 vCPUs (AMD EPYC).", "VASP, vdW-DF3-opt2 single point, 2 runs (56 atoms, 9 k-points, spin-polarised, light settings): 1.7 to 2.8 h each on 32 vCPUs (AMD EPYC).", "The learned potential PET-OMat, finite-difference Hessian to precondition DFT's relaxation, 2 runs (56 atoms): 27 to 38 s each on 4 vCPUs (AMD EPYC).", "VASP, vdW-DF3-opt2 relaxation, unfinished, 2 runs (56 atoms, spin-polarised): 5.0 h (32 k-points) and 10 h (12 k-points) on 32 vCPUs (AMD EPYC).", "Together these used 627 vCPU-hours."]}}